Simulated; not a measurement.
{"formula": "Sr3Co2O4Cl2", "space_group": "I4/mmm", "property": "dielectric response", "method": {"name": "r²SCAN+U (U = 2.3 eV on Co) finite displacements for the vibrations and the Born charges, by forces and Berry phases, and HSE06 perturbation theory for the electronic permittivity, at 0 K, in its magnetic order and averaged over that order's domains", "program": "dft", "known_error": "In our tests of this method on magnetic insulators in which HSE06 gave a value, most of them with a U, the electronic permittivity was typically 5% from the measured one (12 crystals, whose mean errors reached 10%), and the static one typically 7% (15, many measured at room temperature, whose mean errors reached 21%)."}, "notes": ["The indices and the reflectance, at normal incidence, hold well below the gap and above the vibrations, and the polarisability is by Clausius and Mossotti's relation. A single permittivity is a mean over directions, and the single index and the reflectance follow from the mean electronic permittivity. The principal indices are listed lowest first, and the birefringence is their spread.", "Tensors have x along a and y in the plane of a and b, and a Born tensor is that of the atom at its site's listed position, with a row for each direction of the field. An element's sites are numbered in the structure's order.", "The listed frequencies are harmonic, at Γ and transverse, with each degenerate set given once. Stability away from Γ wasn't calculated.", "The remaining notes are on the crystal's structure and ground state.", "In our tests on oxides, the gap in r²SCAN with a U missed measured ones by 0.5 eV on average, and was about as often too wide as too narrow.", "r²SCAN+U can choose the wrong magnetic order, or give one to a crystal that really has none."], "caution": "Some of these results are doubtful; see the notes after them.", "structure": {"cell": {"a": 4.013, "c": 22.365}, "sites": [["Sr", "2a", 0, 0, 0], ["Sr", "4e", 0, 0, 0.1505], ["Co", "4e", 0, 0, 0.4249], ["O", "8g", 0, 0.5, 0.0768], ["Cl", "4e", 0, 0, 0.2973]], "relaxed_in": "r²SCAN+U (U = 2.3 eV on Co)", "starting_structure": "a calculated one from the Materials Project"}, "values": {"static_permittivity": 11.4, "electronic_permittivity": 3.87, "ionic_permittivity": 7.58, "refractive_index": 1.97, "principal_refractive_indices": [1.928, 1.985, 1.985], "birefringence": 0.057, "reflectance_below_the_gap": 0.106, "electronic_polarisability_Å3_per_formula_unit": 21.0, "static_permittivity_tensor": [[11.5, 0, 0], [0, 11.5, 0], [0, 0, 11.4]], "electronic_permittivity_tensor": [[3.94, 0, 0], [0, 3.94, 0], [0, 0, 3.72]], "born_charges_e": [{"site": "Sr1", "mean": 2.34}, {"site": "Sr2", "mean": 2.53, "tensor": [[2.46, 0, 0], [0, 2.46, 0], [0, 0, 2.66]]}, {"site": "Co", "mean": 2.23, "tensor": [[2.89, 0, 0], [0, 2.89, 0], [0, 0, 0.9]]}, {"site": "O", "mean": -2.29, "tensor": [[-3.2, 0, 0], [0, -2.1, 0], [0, 0, -1.56]]}, {"site": "Cl", "mean": -1.36, "tensor": [[-1.23, 0, 0], [0, -1.23, 0], [0, 0, -1.61]]}], "infrared_active_frequencies_cm-1": [97, 134, 146, 152, 177, 215, 310, 337, 506], "permittivity_that_each_adds": [0.13, 1.83, 0.61, 0.16, 1.24, 0.12, 2.49, 0.43, 0.57], "other_optical_frequencies_cm-1": [68, 106, 151, 153, 175, 195, 209, 251, 319, 404, 505], "highest_polar_longitudinal_frequency_cm-1": 593}, "ground_state": {"method": "r²SCAN+U", "program": "dft", "energy_above_hull_meV_per_atom": 26, "magnetic_order": "antiferromagnetic"}, "notes_on_the_results": {"notes": ["Perturbation theory here doesn't take r²SCAN with spin, so the electronic permittivity is HSE06's, on the same structure. The field's k-mesh was a little too coarse. So HSE06's response is corrected by half of the change that PBEsol+U shows from that mesh to a converged one, since HSE06's electronic permittivity changed by about that share in our tests. Uncorrected, the mean electronic permittivity is 3.85.", "Of the 7.58 that the ions add to the mean permittivity, 2.49 comes from the vibration at 310 cm⁻¹ (kinetic energy 80% O and 20% Co), 1.83 from that at 134 cm⁻¹ (74% Cl and 25% Sr) and 1.24 from that at 177 cm⁻¹ (47% Sr, 39% Co and 11% O). The lowest vibration that adds 0.1 or more is at 97 cm⁻¹ (65% Sr and 26% Cl), and adds 0.13. The polar vibrations' mean frequency, weighted by what each adds and taken over inverse squares, is 184 cm⁻¹.", "The lowest optical vibration's kinetic energy is 62% Sr, 19% Co and 10% Cl, and the highest one's 93% O.", "The structure's symmetry forbids piezoelectricity.", "For comparison, the crystal was relaxed again and calculated wholly in PBEsol, with a U of 3.32 eV on Co. Its volume there is 2.7% smaller. Its gap on the k-mesh is then 1.46 eV. That gives a mean electronic permittivity of 4.80 and a static one of 13.3, with the lowest vibration at 67 cm⁻¹. That relaxation, and any run in PBEsol with phonons or Berry phases, count in this record's times, but not in its values."]}, "run_times": {"this_property": ["r²SCAN+U finite-difference Γ-point phonons with their ground state (22 atoms, 48 k-points, spin-polarised): 10 min on 16 vCPUs (AMD EPYC).", "r²SCAN+U single point with Berry-phase polarisation, 15 runs (22 atoms, 5×5×5 k-mesh, spin-polarised): 16 s to 2.0 min each on 16 vCPUs (AMD EPYC), summing to 15 min.", "HSE06 single point (22 atoms, 15 k-points, spin-polarised): 16 min on 16 vCPUs (AMD EPYC).", "HSE06 DFPT permittivity and Born charges with their ground state, with its SCF unconverged (22 atoms, 15 k-points, spin-polarised): 94 s on 32 vCPUs (AMD EPYC).", "HSE06 DFPT permittivity and Born charges with their ground state (22 atoms, 15 k-points, spin-polarised): 92 min on 32 vCPUs (AMD EPYC).", "PBEsol+U single point, 6 runs (22 atoms, spin-polarised): from 9 s (24 k-points, light settings) to 16 s (32 k-points) on 4 vCPUs (AMD EPYC), summing to 73 s.", "PBEsol+U single point, 2 runs (22 atoms, spin-polarised): 15 s (100 k-points) and 16 s (189 k-points) on 16 vCPUs (AMD EPYC).", "PBEsol+U search for the lowest filling of the orbitals, 3 runs (22 atoms, spin-polarised, light settings): from 7 s to 3.3 min (both of those: 9 k-points) on 4 vCPUs (AMD EPYC), summing to 3.5 min.", "PBEsol+U single point with band energies, 4 runs (22 atoms, spin-polarised): from 18 s (189 k-points, bands at 16 k-points) to 24 s (189 k-points, bands at 44 k-points) on 16 vCPUs (AMD EPYC), summing to 84 s.", "PBEsol+U DFPT permittivity and Born charges with their ground state, 2 runs (22 atoms, spin-polarised): 99 s (15 k-points) and 7.1 min (48 k-points, 192-point k-mesh for the field's response in a reduced basis) on 16 vCPUs (AMD EPYC).", "PBEsol+U relaxation (22 atoms, 32 k-points, spin-polarised, 6 steps): 17 s on 16 vCPUs (AMD EPYC).", "PBEsol+U DFPT Γ-point phonons, permittivity and Born charges with their ground state (22 atoms, 48 k-points, 256-point k-mesh for the field's response in a reduced basis, spin-polarised): 48 min on 16 vCPUs (AMD EPYC).", "Together these used 77 vCPU-hours."]}}